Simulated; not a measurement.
{"formula": "MgO", "space_group": "P6_3/mmc", "property": "Seebeck coefficient against doping and temperature", "of": {"carriers": "holes"}, "method": {"name": "Boltzmann equation at a constant relaxation time, on r²SCAN's bands with spin–orbit coupling", "program": "The DFT code and BoltzTraP2 26.3.1", "known_error": "In our only tests with gaps over 1 eV in r²SCAN, on three oxides and TiCoSb, whose gaps reach 2.2 eV, it fell short of all 14 measured coefficients, typically by a third."}, "notes": ["BoltzTraP2 interpolated the bands from 113 k-points that symmetry leaves distinct, and misses further points near the edges by about 1 meV.", "Each mass is that of one parabolic band with as many holes and the same conductivity or Seebeck coefficient.", "The values without an axis are for grains of all orientations side by side.", "While one sign of carrier conducts, the coefficient depends on how the relaxation time changes with energy, and not on its length. The second set of values has scattering in proportion to the density of states, which in doped crystals missed measurements by more, nearly always falling short, and sometimes had the wrong sign.", "Doping only moves the Fermi level in the static crystal's bands, which is crude at 10²¹ per cm³. Phonon drag and polarons are left out, and whether the crystal can be so doped or so heated isn't calculated.", "The remaining notes are on the crystal's structure and ground state.", "The gap in r²SCAN is typically 20 to 30% too narrow, by our tests."], "caution": "Some of these results are doubtful; see the notes after them.", "values": {"net_doping_per_cm3": [1e+18, 1e+19, 1e+20, 1e+21], "seebeck_coefficient_microvolt_per_K": {"300 K": [521, 325, 146, 47], "600 K": [625, 428, 239, 115], "900 K": [722, 524, 333, 191]}, "seebeck_coefficient_with_scattering_by_density_of_states_microvolt_per_K": {"300 K": [463, 269, 98, 6], "600 K": [554, 357, 167, 23], "900 K": [618, 420, 226, 60]}, "seebeck_coefficient_by_axis_microvolt_per_K": {"a": {"300 K": [529, 333, 155, 61], "600 K": [643, 446, 258, 132], "900 K": [742, 544, 352, 201]}, "c": {"300 K": [518, 321, 142, 36], "600 K": [614, 417, 227, 102], "900 K": [709, 511, 320, 184]}}, "conductivity_over_relaxation_time_1e18_per_ohm_m_s": {"300 K": [0.026, 0.26, 2.4, 17], "600 K": [0.022, 0.22, 2.1, 16], "900 K": [0.017, 0.17, 1.7, 14]}, "conductivity_over_relaxation_time_by_axis_1e18_per_ohm_m_s": {"a": {"300 K": [0.013, 0.13, 1.2, 11], "600 K": [0.012, 0.12, 1.2, 10], "900 K": [0.01, 0.1, 1.0, 9.1]}, "c": {"300 K": [0.053, 0.53, 4.8, 29], "600 K": [0.042, 0.42, 3.9, 26], "900 K": [0.031, 0.31, 3.0, 23]}}, "fermi_level_below_the_valence_band_top_eV": {"300 K": [-0.09, -0.03, 0.05, 0.23], "600 K": [-0.25, -0.13, 0.0, 0.2], "900 K": [-0.44, -0.26, -0.07, 0.14]}, "conductivity_mass_in_electron_masses": {"300 K": [1.1, 1.1, 1.2, 1.7], "600 K": [1.3, 1.3, 1.4, 1.8], "900 K": [1.6, 1.6, 1.7, 2.1]}, "seebeck_mass_in_electron_masses": {"300 K": [1.2, 1.2, 1.3, 1.6], "600 K": [1.4, 1.4, 1.4, 2.1], "900 K": [2.0, 2.0, 2.1, 3.0]}, "highest_power_factor_over_relaxation_time_1e10_W_per_m_K2_s": {"300 K": 5.2, "600 K": 21, "900 K": 50}, "doping_at_that_power_factor_per_cm3": {"300 K": 1e+20, "600 K": 1e+21, "900 K": 1e+21}, "seebeck_coefficient_at_that_power_factor_microvolt_per_K": {"300 K": 138, "600 K": 115, "900 K": 191}, "gap_of_these_bands_eV": 4.09}, "structure": {"cell": {"a": 3.484, "c": 4.186}, "sites": [["Mg", "2c", "1/3", "2/3", 0.25], ["O", "2d", "1/3", "2/3", 0.75]], "relaxed_in": "r²SCAN", "starting_structure": "a calculated one from the Open Quantum Materials Database"}, "ground_state": {"method": "r²SCAN", "program": "dft", "energy_above_hull_meV_per_atom": 62, "magnetic_order": "none"}, "notes_on_the_results": {"notes": ["The bands have a gap of 4.09 eV, against a gap of 4.09 eV without spin–orbit coupling.", "Within 0.3 eV of their top, the valence bands have maxima at Γ (one valley).", "The highest power factor is sought among the dopings of 10¹⁷ to 10²¹ per cm³ that give the coefficient the carriers' own sign, and leave the Fermi level within 0.5 eV of the gap. At 600 and 900 K it is still rising at one of those limits.", "The remaining notes are on the crystal's structure and ground state.", "The crystal lies 62 meV per atom above another structure of this formula, a measured one (COD 9006768) in space group Fm-3m."]}, "run_times": {"this_property": ["r²SCAN+SOC single point with band energies, 3 runs (4 atoms, 294 k-points): from 6 s (bands at 13 k-points) to 9 s (bands at 80 k-points) on 4 vCPUs (Intel Xeon), summing to 22 s.", "BoltzTraP2, band interpolation and Boltzmann transport (4 atoms, 4 bands, 113 irreducible k-points): 15 s on 4 vCPUs (Intel Xeon).", "BoltzTraP2, band interpolation and search for valleys (4 atoms, 4 bands, 113 irreducible k-points): 8 s on 4 vCPUs (Intel Xeon).", "Together these used 3.0 vCPU-minutes."]}}